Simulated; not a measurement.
{"formula": "NaBa2CeS4", "space_group": "P2/m", "property": "relaxed structure and formation energy", "method": {"name": "r²SCAN+rVV10", "program": "dft"}, "notes": ["A learned potential took the relaxation's first steps, and DFT finished it. No distortion of lower symmetry was looked for, except any that an order of spins or orbitals brings, so the crystal may be unstable against one.", "The hull is built from a list of measured and predicted phases of these elements, in the same method. Most of those were relaxed by a learned potential and then loosely by DFT, which in a few left the potential's cell as it was.", "A label such as Ba1 counts that element's sites, in the structure's order.", "The formation energy is relative to bcc Na, bcc Ba, fcc Ce and orthorhombic S₈.", "Our list of phases has no other structure of this formula, so none was compared.", "r²SCAN leaves the 4f electron of trivalent Ce at the Fermi level, which can make an insulator a metal. A partly filled 4f shell has several states in r²SCAN, and a calculation can end in one that is up to 0.1 eV per atom above the lowest.", "Beside the open 4f shell of trivalent Ce, Eu or Yb, the gap in r²SCAN+rVV10 usually opens at the 4f levels, and was 4 to 8 times too narrow in our tests on five oxides.", "r²SCAN+rVV10 can choose the wrong magnetic order, or give one to a crystal that really has none.", "The moment on Ce is the spin alone, without the orbital moment, which opposes the spin and is usually larger."], "caution": "Some of these results are doubtful; see the notes after them.", "structure": {"cell": {"a": 7.404, "b": 4.341, "c": 7.46, "beta": 108.84}, "sites": [["Na", "1a", 0, 0, 0], ["Ba", "1f", 0, 0.5, 0.5], ["Ba", "1g", 0.5, 0, 0.5], ["Ce", "1e", 0.5, 0.5, 0], ["S", "2m", 0.2647, 0, 0.7763], ["S", "2n", 0.2575, 0.5, 0.2302]], "relaxed_in": "r²SCAN+rVV10", "before_relaxation": {"source": "a calculated one from the Alexandria database", "space_group": "P2/m", "cell": {"a": 7.465, "b": 4.366, "c": 7.492, "beta": 108.9}, "sites": [["Na", "1a", 0, 0, 0], ["Ba", "1f", 0, 0.5, 0.5], ["Ba", "1g", 0.5, 0, 0.5], ["Ce", "1e", 0.5, 0.5, 0], ["S", "2m", 0.2673, 0, 0.778], ["S", "2n", 0.2602, 0.5, 0.2276]]}}, "values": {"formation_energy_eV_per_atom": -2.204, "energy_above_hull_meV_per_atom": 59, "cohesive_energy_eV_per_atom": 4.98, "band_gap_eV": 0.37, "gap_is_direct": false, "least_direct_gap_eV": 0.42, "density_g_per_cm3": 4.14, "volume_Å3_per_atom": 28.37, "magnetic_order": "ferromagnetic", "kind_of_order_is_decided_in_this_method": false, "net_moment_μB_per_formula_unit": 1.0, "dimensions_of_bonding": 3, "is_polar": false, "nearest_neighbours_Å": {"Ce–S": 2.86, "Na–S": 2.96, "Ba–S": 3.1}, "neighbours": {"Na": "6 S (2 at 2.96 and 4 at 3.03 Å) [NaS₆ octahedron, angles 85 to 95°]", "Ba1": "6 S at 3.19 Å [BaS₆ octahedron, angles 86 to 94°]", "Ba2": "6 S (2 at 3.10 and 4 at 3.11 Å) [BaS₆ octahedron, angles 84 to 96°]", "Ce": "6 S (2 at 2.86 and 4 at 2.94 Å) [CeS₆ octahedron, angles 85 to 95°]", "S1": "2 Ce at 2.94 Å, 1 Na at 2.96 Å and 3 Ba (1 at 3.10 and 2 at 3.19 Å)", "S2": "1 Ce at 2.86 Å, 2 Na at 3.03 Å and 3 Ba (2 at 3.11 and 1 at 3.19 Å)"}, "lowest_mixture_of_other_formulas": [{"formula": "BaS", "space_group": "Fm-3m", "share_of_atoms": 0.5, "formation_energy_eV_per_atom": -2.448, "structure_is_from": "the Materials Project"}, {"formula": "NaCeS2", "space_group": "R-3m", "share_of_atoms": 0.5, "formation_energy_eV_per_atom": -2.076, "structure_is_from": "the Materials Project"}], "energy_above_that_mixture_meV_per_atom": 59}, "notes_on_the_results": {"notes": ["The lowest orders that were compared lie within 1 meV per magnetic atom of each other, so in this method the crystal would order only below about 10 K, if at all, unless other pairs of spins couple more strongly.", "Through its 6 S, Na shares edges with 2 Na, 6 Ba and 4 Ce, and corners with 6 Ba. Through its 6 S, Ba1 shares edges with 4 Na, 6 Ba and 2 Ce, and corners with 6 Ce. Through its 6 S, Ba2 shares edges with 2 Na, 6 Ba and 4 Ce, and corners with 6 Na. Through its 6 S, Ce shares edges with 4 Na, 6 Ba and 2 Ce, and corners with 6 Ba.", "The magnetic order is undecided, since the lowest states are too close to rank with confidence.", "The band gap is indirect, from the zone-boundary point k = (0.5, 0.5, −0.5) to Γ. Both edges of the gap belong to the majority spin. The least direct gap within one spin lies at Γ. Here k is in the reciprocal axes of the conventional cell."], "on_the_method": {"known_error": "On compounds with a large volume per atom in our tests, it missed measured formation enthalpies by 0.06 eV per atom and volumes by 1.7% on average. Its competing phases and elements may have used any of our builds. Put on one zero, their energies agreed within 0.13 meV per atom in nine of ten, but about one magnetic run in fifty ended in another state."}}, "run_times": {"relaxation_and_ground_state": ["The learned potential PET-MAD, first guess at the structure, which DFT may not use (8 atoms): 15 s on 4 vCPUs (AMD EPYC).", "r²SCAN+rVV10 single point, 4 runs (8 atoms, spin-polarised): from 43 s to 52 s (both of those: 80 k-points, light settings) on 4 vCPUs (Intel Xeon), summing to 3.2 min.", "r²SCAN+rVV10 single point, 11 runs (spin-polarised): from 12 s (16 atoms, 48 k-points, light settings) to 2.8 min (16 atoms, 100 k-points) on 16 vCPUs, summing to 6.7 min.", "r²SCAN+rVV10 relaxation (8 atoms, 80 k-points, spin-polarised, 6 steps): 2.2 min on 16 vCPUs (Intel Xeon).", "r²SCAN+rVV10 single point (8 atoms, 80 k-points, light settings): 10 s on 4 vCPUs (Intel Xeon).", "r²SCAN+rVV10 single point with band energies, 2 runs (8 atoms, 200 k-points, spin-polarised): 20 s (bands at 27 k-points) and 59 s (bands at 182 k-points) on 16 vCPUs.", "Together these used 3.0 vCPU-hours."]}}